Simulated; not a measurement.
{"material": "amorphous SiO₂/largely crystalline HfO₂ with an oxide layer of 75% Ho and 25% Ti", "family": "dipole layers between amorphous silica and largely crystalline hafnia", "design": {"dopant": "Ti", "codopant": "Ho", "share": 75}, "added_cations_1e14_per_cm2": {"Ho": 5.44, "Ti": 1.81}, "method": "Learned potentials made this structure. NEP89 quenched the two films, and PET-MAD relaxed them, and then, with every mass set to 25 u, melted the middle of the stack at 5000 K, held it at 3200 K for 4.5 ps, cooled it to 1400 K in 9 ps and then to 100 K, and relaxed it. r²SCAN in our DFT code at 500 eV (PAW, Γ point, dipole correction) then relaxed it for up to 12 steps, towards 0.12 eV/Å. Atoms tagged 0 stayed where the potentials put them, and those tagged 2 moved as one body. The undoped stacks' and crystalline oxides' values were calculated beforehand in our DFT code, with the same PAW files. A threshold shift is the vacuum step of a blank, which is the same stack with a layer of HfO₂, less this stack's. The learned potential is poor for open 4f shells, so it melted Y in place of Ho, and only the DFT relaxation tells the two apart. There Ho is trivalent, with its 4f electrons held in the core, so their levels are left out of the gap.", "check_against_measurements": "This method missed its check: for six elements, differences between mean shifts were 0.32 V off, where 0.25 was allowed and predicting no change gives 0.44. That supports a large change's direction, and not its size. The other quantities are unchecked. No measured shift was compared for Ho. Measured with Ti alone, in other stacks: about +0.25 V for 1 nm of its oxide (Maeng et al., Applied Physics Letters 96, 082905, 2010).", "limits": "There is no silicon channel, gate metal or fixed charge, and the layer was put at the interface by hand. The potentials have no explicit long-range electrostatics. PET-MAD's energies favour large dipoles more than r²SCAN's do, so it probably exaggerates differences between layers. The slab's free faces can set its gap. The melt's height is fixed by an assumed volume for each oxide, which the added thickness mostly repeats.", "note": "This is one small glass. Its step scatters from glass to glass by 0.6 to 1.2 V, depending on the layer, so only the mean of many is a prediction. A state's shares are as our DFT code divides it among the atoms, and another division would give other shares.", "caution": "Some of these results are doubtful; see the notes after them.", "zero_of_the_shifts": "The blank only adds HfO₂ to HfO₂, which should shift nothing, yet its vacuum step lies 0.26 ± 0.05 V from that of the stack with no layer, for an unknown cause. So the zero of these shifts is unsure by about that much, and those from the blank were mostly more negative than the measured ones. This layer's mean shift is negative from the blank and positive from the stack with no layer, so the calculation doesn't show which way it moves a threshold.", "threshold_shift_of_all_cells_V": {"mean": -0.199, "standard_error": 0.074, "cells": 127, "mean_from_the_stack_with_no_layer": 0.061}, "r2SCAN": {"vacuum_step_hafnia_less_silica_eV": -1.187, "slab_gap_eV": 3.258, "highest_filled_state_shares": {"Si": 0.0, "O": 0.95, "Hf": 0.04, "Ho": 0.0, "Ti": 0.0}, "lowest_empty_state_shares": {"Si": 0.0, "O": 0.18, "Hf": 0.04, "Ho": 0.0, "Ti": 0.77}, "threshold_shift_V": -0.596, "largest_force_left_eV_per_angstrom": 0.069, "dopants": {"Ho": {"effective_coordination_number": 5.47, "oxygen_bond_angstrom": 2.266, "share_of_its_oxygens_on_Si": 0.29, "share_of_its_oxygens_on_Hf": 0.71}, "Ti": {"effective_coordination_number": 3.75, "oxygen_bond_angstrom": 1.839, "share_of_its_oxygens_on_Si": 0.14, "share_of_its_oxygens_on_Hf": 0.57}}, "Si_O_Si_bridges": 43, "oxygens_on_one_Si": 10, "O_O_bonds": 0}, "structure_from_the_learned_potentials": {"cell_angstrom": [10.5, 10.5, 29.0], "elements": "Si Si Si O O Si O Si O O O O O Si O Si O Si O O O Si O O Si O O O O O Si Si Si O Si Si O Si O O O O Si O Si O O O O O Si Si O O O Si Si O O O Si O O Si O O O O O O O O O O Hf O Hf Hf Hf O O Hf O O O O O O Hf Hf O Hf Hf O O Hf Hf O O Hf Hf Hf O O O Hf O Hf O Hf Hf O O O O O Hf O O Hf O O O O O O O O O O Hf O O O O O Hf O O Hf O O O Hf O O O O O Ho Ti O O Ho O Ti O Ho Ho Ho O Ho O O O", "tags": "011111111000010101011101111100100011001111100111110000000001000010010111211122221121122112212122121221212111221211121122111121211211222121222221111111111111111111111", "positions_angstrom": [[6.223, 4.49, 6.482], [6.43, 3.734, 9.59], [8.794, 2.313, 10.872], [3.067, 0.428, 12.792], [6.561, 6.392, 12.724], [1.588, 5.668, 10.536], [0.535, 5.177, 9.441], [8.707, 8.719, 14.234], [7.14, 8.263, 14.37], [4.187, 0.811, 5.832], [7.568, 8.087, 5.934], [6.368, 3.982, 8.01], [7.666, 4.291, 5.734], [5.892, 7.557, 13.696], [9.73, 7.758, 7.415], [3.859, 1.443, 11.85], [4.166, 2.169, 8.026], [4.74, 2.959, 14.222], [9.373, 4.705, 7.669], [4.943, 3.376, 10.082], [8.763, 10.093, 15.028], [10.008, 10.353, 12.085], [4.89, 8.663, 6.287], [9.162, 9.092, 12.685], [5.776, 5.854, 11.43], [2.857, 2.759, 11.48], [5.005, 7.018, 10.637], [6.115, 9.352, 10.387], [3.679, 10.112, 8.125], [10.27, 10.38, 7.142], [6.885, 9.432, 8.94], [9.988, 9.17, 8.156], [6.169, 7.696, 6.742], [6.127, 0.39, 8.307], [4.816, 8.576, 11.04], [3.729, 4.036, 10.876], [9.416, 6.224, 5.385], [9.2, 7.764, 5.88], [1.601, 5.071, 12.039], [1.83, 6.568, 15.59], [9.732, 4.734, 18.898], [9.641, 7.552, 14.847], [1.668, 8.811, 10.285], [8.571, 9.499, 8.833], [10.389, 3.931, 8.681], [3.303, 8.982, 10.543], [7.378, 2.533, 10.091], [8.972, 3.049, 12.293], [1.446, 7.252, 10.624], [8.93, 2.347, 15.682], [9.216, 4.729, 6.039], [3.746, 9.859, 6.505], [6.428, 7.874, 8.366], [5.076, 3.48, 5.877], [2.205, 9.547, 5.965], [0.645, 10.102, 5.809], [0.906, 2.618, 6.14], [0.977, 9.071, 8.776], [0.717, 1.18, 5.337], [2.966, 5.045, 9.892], [3.995, 2.358, 6.406], [5.842, 6.102, 6.444], [2.51, 2.918, 6.014], [4.596, 0.791, 8.788], [4.352, 0.883, 10.402], [0.59, 2.769, 7.76], [10.373, 3.712, 5.463], [0.806, 9.764, 11.268], [10.183, 8.895, 5.114], [6.064, 3.796, 14.471], [4.982, 2.162, 12.775], [4.502, 4.956, 12.016], [9.777, 4.697, 22.064], [3.297, 4.537, 17.33], [6.416, 7.471, 19.611], [2.68, 6.901, 18.27], [1.028, 0.562, 22.357], [6.277, 8.47, 23.454], [2.773, 3.224, 23.456], [6.277, 9.944, 22.065], [6.888, 3.156, 18.082], [9.896, 3.082, 20.1], [6.277, 1.972, 21.871], [1.527, 3.503, 19.603], [0.482, 8.525, 19.66], [4.525, 1.927, 23.829], [1.027, 1.932, 23.829], [4.472, 0.632, 20.24], [6.288, 4.484, 19.654], [9.777, 3.226, 23.456], [2.778, 9.947, 22.07], [10.363, 5.852, 15.653], [6.274, 3.222, 23.456], [7.885, 0.547, 20.238], [1.027, 7.18, 23.83], [9.78, 8.475, 23.458], [2.732, 2.855, 16.254], [2.777, 1.974, 21.871], [2.956, 1.52, 17.759], [4.527, 0.56, 22.356], [4.525, 5.809, 22.35], [9.655, 6.843, 19.514], [6.28, 7.22, 21.867], [4.879, 6.026, 20.268], [8.023, 1.927, 23.827], [10.284, 0.739, 15.46], [6.798, 5.068, 10.466], [1.515, 5.102, 18.312], [8.028, 7.177, 23.823], [1.026, 5.814, 22.353], [6.26, 1.552, 19.541], [1.023, 4.374, 23.883], [0.01, 10.219, 17.199], [7.889, 3.353, 20.344], [4.317, 1.933, 15.408], [4.526, 4.368, 23.877], [8.705, 3.477, 17.33], [1.087, 6.136, 20.214], [9.783, 1.976, 21.873], [2.778, 8.473, 23.456], [4.813, 3.12, 19.761], [3.684, 9.3, 16.043], [9.596, 2.022, 18.504], [5.759, 0.481, 17.932], [8.025, 4.37, 23.879], [5.136, 8.357, 18.313], [9.779, 9.947, 22.069], [6.307, 5.983, 18.19], [8.262, 8.316, 19.218], [6.276, 4.694, 22.064], [2.831, 1.893, 19.72], [1.287, 2.142, 15.081], [4.528, 7.175, 23.823], [2.776, 7.224, 21.869], [9.788, 7.226, 21.87], [0.701, 4.164, 16.762], [8.026, 5.809, 22.352], [1.044, 0.899, 20.25], [2.774, 4.696, 22.068], [8.027, 0.559, 22.356], [4.529, 9.617, 23.881], [8.026, 9.619, 23.882], [1.029, 9.622, 23.886], [2.322, 7.939, 19.917], [4.853, 6.852, 14.726], [7.849, 6.005, 20.27], [2.608, 8.172, 13.35], [2.756, 9.476, 18.674], [3.318, 3.888, 14.295], [8.162, 3.846, 14.179], [2.895, 9.638, 14.18], [8.512, 5.026, 16.073], [9.088, 0.722, 11.032], [2.831, 6.065, 13.752], [5.104, 8.622, 12.675], [4.291, 9.973, 17.692], [10.355, 4.632, 14.087], [4.505, 6.446, 17.006], [1.42, 8.564, 16.858], [9.718, 10.307, 19.211], [0.055, 6.767, 17.648], [0.887, 3.036, 13.084], [1.314, 9.825, 14.995], [10.49, 0.912, 13.214], [9.876, 2.998, 9.89]]}, "structure_after_r2SCAN": {"cell_angstrom": [10.5, 10.5, 29.0], "elements": "Si Si Si O O Si O Si O O O O O Si O Si O Si O O O Si O O Si O O O O O Si Si Si O Si Si O Si O O O O Si O Si O O O O O Si Si O O O Si Si O O O Si O O Si O O O O O O O O O O Hf O Hf Hf Hf O O Hf O O O O O O Hf Hf O Hf Hf O O Hf Hf O O Hf Hf Hf O O O Hf O Hf O Hf Hf O O O O O Hf O O Hf O O O O O O O O O O Hf O O O O O Hf O O Hf O O O Hf O O O O O Ho Ti O O Ho O Ti O Ho Ho Ho O Ho O O O", "tags": "011111111000010101011101111100100011001111100111110000000001000010010111211122221121122112212122121221212111221211121122111121211211222121222221111111111111111111111", "positions_angstrom": [[6.223, 4.49, 6.482], [6.413, 3.789, 9.594], [8.777, 2.364, 10.862], [3.048, 0.533, 12.744], [6.565, 6.506, 12.67], [1.614, 5.727, 10.469], [0.548, 5.185, 9.415], [8.659, 8.897, 14.185], [7.112, 8.384, 14.341], [4.187, 0.811, 5.832], [7.568, 8.087, 5.934], [6.368, 3.982, 8.01], [7.666, 4.291, 5.734], [5.888, 7.666, 13.639], [9.73, 7.758, 7.415], [3.844, 1.537, 11.805], [4.166, 2.169, 8.026], [4.766, 3.096, 14.128], [9.373, 4.705, 7.669], [4.923, 3.442, 10.066], [8.694, 10.304, 14.923], [9.991, 10.429, 12.028], [4.89, 8.663, 6.287], [9.116, 9.195, 12.628], [5.768, 5.939, 11.39], [2.835, 2.836, 11.413], [4.986, 7.095, 10.6], [6.123, 9.392, 10.371], [3.679, 10.112, 8.125], [10.27, 10.38, 7.142], [6.888, 9.443, 8.927], [9.988, 9.17, 8.156], [6.169, 7.696, 6.742], [6.127, 0.39, 8.307], [4.803, 8.648, 11.006], [3.708, 4.128, 10.838], [9.416, 6.224, 5.385], [9.2, 7.764, 5.88], [1.673, 5.11, 11.962], [1.832, 6.743, 15.46], [9.761, 4.974, 18.743], [9.63, 7.779, 14.812], [1.663, 8.855, 10.28], [8.571, 9.499, 8.833], [10.389, 3.931, 8.681], [3.289, 9.046, 10.52], [7.359, 2.598, 10.11], [9.002, 3.12, 12.266], [1.43, 7.298, 10.613], [8.95, 2.559, 15.506], [9.216, 4.729, 6.039], [3.746, 9.859, 6.505], [6.428, 7.874, 8.366], [5.076, 3.48, 5.877], [2.205, 9.547, 5.965], [0.645, 10.102, 5.809], [0.906, 2.618, 6.14], [0.977, 9.071, 8.776], [0.717, 1.18, 5.337], [2.997, 5.14, 9.811], [3.995, 2.358, 6.406], [5.842, 6.102, 6.444], [2.51, 2.918, 6.014], [4.596, 0.791, 8.788], [4.359, 0.924, 10.39], [0.59, 2.769, 7.76], [10.373, 3.712, 5.463], [0.782, 9.818, 11.23], [10.183, 8.895, 5.114], [6.089, 3.943, 14.324], [4.973, 2.267, 12.703], [4.494, 5.048, 11.972], [9.805, 4.949, 21.878], [3.294, 4.768, 17.155], [6.452, 7.711, 19.428], [2.677, 7.144, 18.091], [1.056, 0.814, 22.171], [6.305, 8.723, 23.268], [2.801, 3.476, 23.27], [6.305, 10.196, 21.878], [6.925, 3.372, 17.907], [9.918, 3.322, 19.928], [6.304, 2.224, 21.685], [1.557, 3.74, 19.434], [0.514, 8.755, 19.448], [4.553, 2.18, 23.643], [1.054, 2.184, 23.643], [4.501, 0.875, 20.061], [6.31, 4.718, 19.462], [9.804, 3.478, 23.27], [2.806, 10.199, 21.884], [10.37, 6.056, 15.494], [6.301, 3.475, 23.27], [7.915, 0.794, 20.053], [1.055, 7.432, 23.644], [9.808, 8.727, 23.272], [2.739, 3.059, 16.109], [2.805, 2.227, 21.684], [2.966, 1.726, 17.602], [4.554, 0.813, 22.17], [4.552, 6.061, 22.163], [9.673, 7.083, 19.337], [6.308, 7.473, 21.681], [4.898, 6.275, 20.081], [8.05, 2.18, 23.641], [10.272, 0.904, 15.316], [6.788, 5.14, 10.437], [1.523, 5.332, 18.142], [8.055, 7.43, 23.637], [1.054, 6.066, 22.167], [6.289, 1.784, 19.344], [1.05, 4.627, 23.696], [0.009, 10.423, 17.062], [7.916, 3.599, 20.157], [4.342, 2.101, 15.333], [4.553, 4.621, 23.691], [8.758, 3.681, 17.156], [1.119, 6.382, 20.038], [9.81, 2.229, 21.686], [2.805, 8.725, 23.27], [4.835, 3.359, 19.571], [3.647, 9.425, 15.92], [9.633, 2.245, 18.344], [5.773, 0.69, 17.755], [8.053, 4.622, 23.692], [5.112, 8.575, 18.178], [9.807, 10.199, 21.883], [6.318, 6.23, 18.008], [8.294, 8.557, 19.036], [6.304, 4.946, 21.878], [2.855, 2.135, 19.547], [1.277, 2.319, 14.961], [4.556, 7.428, 23.636], [2.803, 7.476, 21.683], [9.815, 7.478, 21.684], [0.671, 4.36, 16.624], [8.053, 6.061, 22.165], [1.067, 1.131, 20.074], [2.801, 4.949, 21.881], [8.054, 0.811, 22.17], [4.557, 9.87, 23.695], [8.053, 9.871, 23.696], [1.057, 9.875, 23.7], [2.356, 8.174, 19.743], [4.821, 6.96, 14.636], [7.867, 6.247, 20.086], [2.592, 8.267, 13.222], [2.761, 9.721, 18.515], [3.346, 4.027, 14.196], [8.169, 4.053, 14.054], [2.856, 9.724, 14.088], [8.523, 5.23, 15.911], [9.051, 0.774, 10.984], [2.833, 6.183, 13.666], [5.098, 8.722, 12.63], [4.295, 10.189, 17.532], [10.37, 4.841, 13.928], [4.484, 6.687, 16.887], [1.401, 8.758, 16.759], [9.758, 10.544, 19.069], [0.073, 6.982, 17.479], [0.84, 3.173, 12.985], [1.261, 9.928, 14.866], [10.498, 1.013, 13.119], [9.882, 3.018, 9.891]]}, "notes_on_the_results": {"known_limit": "Where our DFT code holds a lanthanide's 4f shell in the core, it uses pslibrary's PAW files with an added f projector. That projector was set by agreement with VASP, so a repeat in VASP isn't wholly independent. "}, "run_times": ["melt and quench of 2 cells with the learned potential PET-MAD, 64 runs (165 atoms): 2,099 to 6,058 s each on 4 vCPUs (AMD EPYC, Intel Xeon).", "r²SCAN relaxation in our DFT code, 128 runs (165 atoms): 140 to 911 s each on 16 vCPUs (AMD EPYC, Intel Xeon).", "HSE06 single point in our DFT code, 4 runs (165 atoms): 481 to 736 s each on 16 vCPUs (AMD EPYC)."]}